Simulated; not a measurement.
{"formula": "Y3SbSe2", "space_group": "Immm", "property": "optical response and colour of a metal", "method": {"name": "r²SCAN+rVV10", "program": "dft", "known_error": "In our tests on 21 metals, its reflectance near 633 nm missed the measured one by 4 percentage points in the median, but by 19 to 28 in copper, TiN and AuAl₂, and in an earlier test by 38 in VN."}, "notes": ["The spectrum is that of independent particles, without local fields or spin–orbit coupling. The free electrons' damping isn't calculated, but taken as 0.1 eV. The transitions between bands are smeared by 0.1 eV, and their lifetimes, which would smooth peaks and dips, are left out.", "A reflectance is a flat surface's at normal incidence, and the colour is that of its mirror reflection in daylight. They and ε are means over polarisations. The film is free-standing and has that mean ε, and the sunlight is AM1.5G. The sphere is far smaller than the wavelength, and a value for a range is a mean over photon energy. The dip is the lowest clear local minimum from 390 to 750 nm, and its place is only rough.", "The lowest plasmon is taken as the first energy at which ε₁ rises through zero with an ε₂ under 2, or under 5 if that zero is sharp. The strongest peak of energy loss can lie far higher. Over 8 eV ε₁ often grazes zero, so the plasmon can be many eV wide, and another zero could have counted. Its energy hasn't been tested against measurement."], "structure": {"cell": {"a": 4.168, "b": 5.913, "c": 12.475}, "sites": [["Y", "2a", 0, 0, 0], ["Y", "4i", 0, 0, 0.3263], ["Sb", "2d", 0.5, 0, 0.5], ["Se", "4j", 0.5, 0, 0.165]], "relaxed_in": "r²SCAN+rVV10", "starting_structure": "a calculated one from the Alexandria database"}, "values": {"unscreened_plasma_energy_of_free_electrons_eV": 5.02, "least_unscreened_plasma_energy_over_polarisations_eV": 4.63, "polarisation_of_plasmon_and_onset": "along b", "lowest_plasmon_eV": 16.58, "interband_onset_eV": null, "reflectance_percent": {"450 nm": 24, "550 nm": 19, "633 nm": 13, "650 nm": 13}, "permittivity_at_633_nm": {"ε1": 1.7, "ε2": 2.4}, "dip_in_reflectance": {"wavelength_nm": 630, "reflectance_percent": 13}, "interband_ε2": {"0.5 eV": 14, "0.75 eV": 4.3, "1 eV": 1.8, "1.25 eV": 1.4, "1.5 eV": 1.4, "2 eV": 2.2, "3 eV": 5.6, "5 eV": 7.1}, "colour_CIELAB": {"L*": 49, "a*": -5, "b*": -12, "C*": 13}, "sunlight_absorbed_by_an_opaque_piece_percent": 49, "daylight_through_a_10_nm_film_percent": 70, "width_of_hyperbolic_range_eV": 0.0, "absorption_of_a_small_sphere_in_water_um2_per_um3": {"400 to 700 nm": 14, "700 to 1350 nm": 26}, "mean_interband_ε2_from_800_to_2500_nm": 3.5}, "ground_state": {"method": "r²SCAN+rVV10", "program": "dft", "energy_above_hull_meV_per_atom": 7, "magnetic_order": "none"}, "notes_on_the_results": {"notes": ["The free electrons' plasma energy is 5.02 eV (5.1 along a, 5.3 along b and 4.6 along c). The plasmon is given for light polarised along b, where the crystal conducts best. That polarisation's ε₁ first rises through zero at 1.80 eV, but with an ε₂ of 2.3 that is too damped to count as a plasmon. With such a loss a zero counts only if its width is under a fifth of its energy, and this one's width is 0.43 eV. The lowest zero that is sharp, or has little loss, is the plasmon at 16.58 eV. By axis, the lowest plasmons are: 1.75 eV along a, none under 8 eV (a zero at 1.80 eV is too damped) along b and 1.84 eV along c.", "Up to 8 eV, the mean ε₂ of the transitions between bands has a local peak of 8.4 at 5.6 eV. For light polarised along b, the ε₂ of the transitions between bands is already over 1 at 0.3 eV, the lowest energy that is looked at, so no onset is given. A clear window, in which it stays under 1 just above the plasmon, is looked for only where the plasmon lies under 5 eV.", "At 633 nm, depending on the polarisation, it reflects 16% along a, 12% along b and 10% along c, a contrast of 6 points.", "Between 0.5 and 5 eV, a small sphere of it in water absorbs with its most prominent peak at 1.55 eV, where its cross-section for each volume is 76 μm² per μm³ and ε is −3.4 + 1.8i for the polarisation that absorbs most. The sphere's plasmon needs ε₁ near −3.5 and a small ε₂.", "From 6.43 eV to 6.68 eV, ε₁ is negative for one polarisation and positive for another, and that is the widest of several such stretches. But to count as hyperbolic it has to be larger in size than ε₂ in both, and no such range is 0.05 eV wide. Within that stretch it comes nearest at 6.56 eV, where ε is −0.19 + 6.8i along a, 0.46 + 6.4i along b and −0.04 + 6.7i along c."]}, "run_times": {"this_property": ["r²SCAN+rVV10 single point with independent-particle optics (6 atoms, 432 k-points, 100 bands, k·p interpolation between the k-points): 1.7 min on 4 vCPUs (AMD EPYC)."]}}